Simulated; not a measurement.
{"formula": "C24H34O2S2", "space_group": "P-1", "property": "orbital make-up of the electronic states", "method": {"name": "r²SCAN+rVV10, with Löwdin's projections of the states", "program": "our DFT code", "known_error": "In our tests on 61 crystals, our DFT code and VASP agreed within 0.05 eV on a centre and 1 point on a share nine times in ten, but another choice of orbitals often changes a share by 10 to 60% of itself, and typically moves a centre by 0.1 eV, or by 0.3 for an early metal's d and 0.7 for a metal's p."}, "notes": ["Our DFT code projects the states on free atoms' orbitals, made orthogonal by Löwdin's method, and our own script averages over energy, so counts and shares are approximate.", "A shell's centre is the mean energy of the middle 80% of its filled states, over all its element's atoms, and its marks are the means around their 10% and 90% points. Its count includes its share of the bonds, so a formally empty shell has one too.", "What a shell has below the lowest energy that is counted, as in the 2s bands of N, O and F, is left out, so its count can be short.", "Energies are from the valence-band top, and states are counted down to −12 eV. A shell may have gaps between its marks, so its centre is a mean and needn't be a level. Weight in a distant band can pull a mark far out, and the centre too.", "The shares of the highest filled and the lowest empty state are means over any states that are degenerate with them. Those within 0.3 eV can differ, since a flatter band nearby can outweigh that state.", "The rest of the states lies in shells that aren't named, such as most elements' outer s, or in no orbital, as between the atoms.", "The remaining notes are on the crystal's structure and ground state.", "In a crystal of molecules, the gap in r²SCAN+rVV10 was typically 35 to 45% narrower than by G₀W₀ in our tests."], "structure": {"cell": {"a": 4.965, "b": 6.951, "c": 15.914, "alpha": 98.21, "beta": 93.86, "gamma": 96.42}, "sites": [["C", "2i", 0.0653, 0.4902, 0.3492], ["C", "2i", 0.0975, 0.2094, 0.6184], ["C", "2i", 0.1009, 0.398, 0.6004], ["C", "2i", 0.1863, 0.2703, 0.9358], ["C", "2i", 0.1954, 0.5924, 0.2923], ["C", "2i", 0.2041, 0.051, 0.9218], ["C", "2i", 0.2417, 0.0504, 0.5828], ["C", "2i", 0.3773, 0.5186, 0.2272], ["C", "2i", 0.3889, 0.9865, 0.8533], ["C", "2i", 0.4124, 0.303, 0.2253], ["C", "2i", 0.4141, 0.7683, 0.8452], ["C", "2i", 0.4283, 0.088, 0.5144], ["H", "2i", 0.0004, 0.9708, 0.9048], ["H", "2i", 0.0534, 0.3109, 0.9859], ["H", "2i", 0.0819, 0.338, 0.353], ["H", "2i", 0.1073, 0.3183, 0.8775], ["H", "2i", 0.2121, 0.2152, 0.2159], ["H", "2i", 0.221, 0.455, 0.553], ["H", "2i", 0.2104, 0.6851, 0.8335], ["H", "2i", 0.2761, 0.0058, 0.9817], ["H", "2i", 0.2954, 0.5415, 0.164], ["H", "2i", 0.3114, 0.0207, 0.7917], ["H", "2i", 0.3096, 0.1291, 0.4607], ["H", "2i", 0.3871, 0.3533, 0.9544], ["H", "2i", 0.4084, 0.9294, 0.1318], ["H", "2i", 0.4244, 0.7832, 0.4619], ["H", "2i", 0.4231, 0.3927, 0.7616], ["H", "2i", 0.4947, 0.7206, 0.7131], ["H", "2i", 0.5002, 0.2644, 0.0938], ["O", "2i", 0.2105, 0.8906, 0.6078], ["S", "2i", 0.1148, 0.8285, 0.3018]], "relaxed_in": "r²SCAN+rVV10", "starting_structure": "a measured one from the Crystallography Open Database"}, "values": {"filled_shells": {"C 2p": {"electrons_per_atom": 2.9, "centre_eV": -4.3, "lower_mark_eV": -8.3, "upper_mark_eV": -1.3}, "H 1s": {"electrons_per_atom": 0.7, "centre_eV": -4.61, "lower_mark_eV": -9.4, "upper_mark_eV": -2.0}, "O 2p": {"electrons_per_atom": 4.6, "centre_eV": -2.9, "lower_mark_eV": -6.4, "upper_mark_eV": -0.2}, "S 3p": {"electrons_per_atom": 3.8, "centre_eV": -2.92, "lower_mark_eV": -7.0, "upper_mark_eV": -0.7}}, "shares_within_0.3_eV_of_the_valence_band_top_percent": {"C 2p": 58, "O 2p": 35, "H 1s": 4, "S 3p": 1, "the rest": 2}, "shares_within_0.3_eV_of_the_conduction_band_bottom_percent": {"C 2p": 63, "O 2p": 17, "S 3p": 9, "H 1s": 7, "the rest": 4}, "shares_of_the_highest_filled_state_percent": {"C 2p": 81, "O 2p": 12, "H 1s": 4, "S 3p": 1, "the rest": 1}, "shares_of_the_lowest_empty_state_percent": {"C 2p": 63, "O 2p": 18, "S 3p": 9, "H 1s": 7, "the rest": 4}}, "ground_state": {"method": "r²SCAN+rVV10", "program": "our DFT code", "energy_above_hull_meV_per_atom": 101, "magnetic_order": "none"}, "run_times": {"this_property": ["Our DFT code, r²SCAN+rVV10 single point with density of states (62 atoms, 60 k-points, 352-point k-mesh for the density of states): 2.6 min on 16 vCPUs (AMD EPYC)."]}}